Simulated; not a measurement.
{"formula": "ScHf3Al8", "space_group": "R3m", "property": "electric field gradients and quadrupole couplings", "method": {"name": "r²SCAN", "program": "dft", "known_error": "In our tests on 74 crystals, 83 quadrupole couplings of various elements lay typically 10% from the measured ones, and within 25% four times in five, though small ones can be far off."}, "notes": ["The gradients are for atoms at rest. Vzz is the tensor's principal value of largest size. A coupling is the size of eQVzz/h, for the isotope's tabulated quadrupole moment Q (Stone, IAEA, INDC(NDS)-0833, 2021). A site's number counts its element's sites in the structure's order.", "Spin–orbit coupling is left out, which can move the gradients at and beside Hf. In our tests it moved some heavy elements' by next to nothing, and Bi's in Bi₂Se₃ by over half."], "caution": "Some of these results are doubtful; see the notes after them.", "structure": {"cell": {"a": 5.273, "c": 25.838}, "sites": [["Sc", "3a", 0, 0, 0], ["Hf", "3a", 0, 0, 0.1255], ["Hf", "3a", 0, 0, 0.5002], ["Hf", "3a", 0, 0, 0.6242], ["Al", "3a", 0, 0, 0.3123], ["Al", "3a", 0, 0, 0.8124], ["Al", "9b", 0.1666, 0.8334, 0.3963], ["Al", "9b", 0.167, 0.833, 0.8953]], "relaxed_in": "r²SCAN", "starting_structure": "a calculated one from the Alexandria database"}, "values": {"sites": {"Sc": {"Vzz_1e21_V_per_m2": -0.11, "asymmetry": 0.0, "isotope": "45Sc", "quadrupole_coupling_size_MHz": 0.581, "highest_NQR_line_MHz": 0.125}, "Hf1": {"Vzz_1e21_V_per_m2": 2.87, "asymmetry": 0.0, "isotope": "177Hf", "quadrupole_coupling_size_MHz": 234, "highest_NQR_line_MHz": 50.2}, "Hf2": {"Vzz_1e21_V_per_m2": 0.38, "asymmetry": 0.0, "isotope": "177Hf", "quadrupole_coupling_size_MHz": 30.9, "highest_NQR_line_MHz": 6.62}, "Hf3": {"Vzz_1e21_V_per_m2": -3.3, "asymmetry": 0.0, "isotope": "177Hf", "quadrupole_coupling_size_MHz": 269, "highest_NQR_line_MHz": 57.6}, "Al1": {"Vzz_1e21_V_per_m2": 0.54, "asymmetry": 0.0, "Vzz_axis": "along c", "isotope": "27Al", "quadrupole_coupling_size_MHz": 1.92, "highest_NQR_line_MHz": 0.576}, "Al2": {"Vzz_1e21_V_per_m2": 0.47, "asymmetry": 0.0, "Vzz_axis": "along c", "isotope": "27Al", "quadrupole_coupling_size_MHz": 1.68, "highest_NQR_line_MHz": 0.505}, "Al3": {"Vzz_1e21_V_per_m2": 0.5, "asymmetry": 0.08, "Vzz_axis": "at 36° to its shortest bond (to Al)", "isotope": "27Al", "quadrupole_coupling_size_MHz": 1.79, "highest_NQR_line_MHz": 0.535}, "Al4": {"Vzz_1e21_V_per_m2": 0.54, "asymmetry": 0.03, "Vzz_axis": "at 35° to its shortest bond (to Al)", "isotope": "27Al", "quadrupole_coupling_size_MHz": 1.91, "highest_NQR_line_MHz": 0.574}}}, "ground_state": {"method": "r²SCAN", "program": "dft", "energy_above_hull_meV_per_atom": 6, "magnetic_order": "none"}, "notes_on_the_results": {"notes": ["By Löwdin's projections, Al1's p orbital along the axis of Vzz holds 0.69 electrons, and the two across it 0.86 each on average; Al3's p orbital along the axis of Vzz holds 0.69 electrons, and the two across it 0.85 each on average; Al4's p orbital along the axis of Vzz holds 0.69 electrons, and the two across it 0.84 each on average. These counts move charge from anions to cations, so they compare only between sites with like neighbours, and to about 0.03 electron. In our tests an imbalance of under 0.2 electron followed the gradient poorly.", "At Sc, Hf1, Hf2 and Hf3, a coarser mesh of k-points may change the gradient by up to a quarter, or by 0.04 × 10²¹ V/m² where it is small."]}, "run_times": {"this_property": ["r²SCAN single point with electric field gradients (12 atoms, 864 k-points): 13 s on 16 vCPUs (AMD EPYC).", "r²SCAN single point with electric field gradients (12 atoms, 500 k-points): 29 s on 4 vCPUs (AMD EPYC).", "r²SCAN single point (12 atoms, 500 k-points): 39 s on 4 vCPUs (AMD EPYC).", "Together these used 8.0 vCPU-minutes."]}}